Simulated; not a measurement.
{"formula": "AgCuRuO4", "space_group": "Imma", "property": "magnetic ordering temperature, exchange couplings and magnons", "method": {"name": "r²SCAN linear response, with a classical Monte Carlo", "program": "The DFT code and UppASD 6.0.2"}, "notes": ["These values belong to the calculated collinear order, which may well not be the real one, and another order would have others.", "The spins are turned slightly, with all the electrons free to relax, and the energy is mapped on E = −Σ J e·e over pairs of unit vectors, so a positive J favours parallel spins.", "The response leaves out the U with which the crystal was relaxed.", "The model leaves out anisotropy, which can hold a collinear order against a small gain.", "The Curie–Weiss temperature is much rougher than an ordering temperature, and can have the wrong sign where couplings compete.", "A coupling's neighbours are the number of such pairs that an atom of its first site has, on average.", "An element's sites are numbered as they come in the structure.", "The remaining notes are on the crystal's structure and ground state.", "r²SCAN+U can choose the wrong magnetic order, or give one to a crystal that really has none.", "Where Cu is beyond divalent, the gap and the moments can be false: r²SCAN with a U gave both to LaCuO₃, whose films are paramagnetic metals (Wang et al., arXiv:2504.07369, 2025)."], "caution": "Some of these results are doubtful; see the notes after them.", "structure": {"cell": {"a": 5.648, "b": 6.005, "c": 10.033}, "sites": [["Ag", "4e", 0, 0.25, 0.6678], ["Cu", "4c", 0.25, 0.25, 0.25], ["Ru", "4a", 0, 0, 0], ["O", "8h", 0, 0.0411, 0.1951], ["O", "8i", 0.2247, 0.25, 0.9914]], "relaxed_in": "r²SCAN+U (U = 3 eV on Cu)", "starting_structure": "a calculated one from the Alexandria database"}, "values": {"curie_temperature_K": null, "mean_field_temperature_K": 370, "curie_weiss_temperature_K": -81, "model_keeps_the_order": false, "magnon_bandwidth_meV": null, "mean_spins_with_what_they_induce_μB": {"Cu": 0.63, "Ru": 2.62}, "chief_couplings": [{"pair": "Cu–Cu", "distance_Å": 2.82, "neighbours": 2, "spins": "parallel", "J_meV": 2.5}, {"pair": "Cu–Cu", "distance_Å": 6.49, "neighbours": 4, "spins": "parallel", "J_meV": 2.7}, {"pair": "Cu–Cu", "distance_Å": 6.49, "neighbours": 4, "spins": "parallel", "J_meV": 0.0}, {"pair": "Ru–Ru", "distance_Å": 3.0, "neighbours": 2, "spins": "parallel", "J_meV": 27.7}, {"pair": "Ru–Ru", "distance_Å": 5.76, "neighbours": 4, "spins": "parallel", "J_meV": -2.9}, {"pair": "Ru–Ru", "distance_Å": 6.01, "neighbours": 2, "spins": "parallel", "J_meV": -17.4}, {"pair": "Ru–Ru", "distance_Å": 6.49, "neighbours": 4, "spins": "parallel", "J_meV": 3.3}, {"pair": "Ru–Ru", "distance_Å": 6.49, "neighbours": 4, "spins": "parallel", "J_meV": -1.5}, {"pair": "Cu–Ru", "distance_Å": 3.25, "neighbours": 4, "spins": "opposed", "J_meV": -20.1}]}, "ground_state": {"method": "r²SCAN+U", "program": "dft", "energy_above_hull_meV_per_atom": 25, "magnetic_order": "ferrimagnetic"}, "notes_on_the_results": {"notes": ["In this calculation it has a gap of only 0.06 eV. That is judged on a k-mesh, between whose points so narrow a gap may close. The moments on Ag (0.11 μB) and O2 (0.26 μB) count as induced, and not as spins. Induced moments are by Hirshfeld's partitioning.", "All of one atom's couplings add up to: Cu +94.6, Ru +94.8 meV. In such a sum each counts as positive where it favours this order. The model fades them out between 7 and 14 Å, and each sum is of the faded ones, though the chief couplings are given whole. In the model, parallel spins lie 80 meV per spin above this order, with the structure held.", "Cooled in UppASD, the model ends in a spiral or canted state, 0.38 meV per spin below this order. That gain is 0.8% of the cooled state's energy. In that state the Ru–Ru pairs at 3.00 Å that are parallel in this order have a mean cosine of +0.81, and the Ru–Ru pairs at 6.01 Å that are parallel in this order have a mean cosine of +0.31.", "In a classical Monte Carlo (UppASD) the cooled state orders at 179 K, against 370 K in mean field. Since that state isn't the collinear order that was calculated, only the mean-field figure, which is nearly the same for both, is given as a value. In a ferrimagnet the Curie–Weiss temperature describes only the susceptibility far above the transition, and says little about the transition itself.", "The response is on a k-mesh of 600 points, with a smearing of 0.1 eV. The DFT code warned that this smearing is too wide for a gap on that mesh, so the couplings may be far from those at 0 K.", "With the same couplings, quantum spins that all had one S would have mean-field and Curie–Weiss temperatures (S + 1)/S times as large as these classical ones. But the model's moments differ in size, and if the real spins do too, no such factor holds.", "On Cu, r²SCAN's magnons are probably too high, as Sr₂CuO₂Cl₂'s are by nearly half.", "The remaining notes are on the crystal's structure and ground state.", "The crystal has moments on Ru, which has no U, and in our tests on such compounds so narrow a gap in r²SCAN+U was typically a seventh of HSE06's.", "The ground state leaves out spin–orbit coupling, which is strong on Ru, and can change or remove the moments, and with them the order and any gap."]}, "run_times": {"this_property": ["r²SCAN single point (14 atoms, 96 k-points, spin-polarised, light settings): 21 s on 4 vCPUs (AMD EPYC).", "r²SCAN single point with exchange couplings (14 atoms, 600 k-points, spin-polarised): 5.4 min on 16 vCPUs (Intel Xeon).", "UppASD, classical Heisenberg Monte Carlo temperature scan with the model's ground state (4 spins and 548 couplings per cell, supercells of some thousands of spins): 4.4 min on 2 vCPUs (AMD EPYC).", "Together these used 97 vCPU-minutes."]}}